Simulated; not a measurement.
{"formula": "GeO", "space_group": "Imm2", "property": "infrared spectrum", "method": {"name": "r²SCAN+rVV10, from the harmonic vibrations at Γ and the Born charges, with the response to a field in r²SCAN", "program": "dft", "known_error": "In our tests of r²SCAN on 200 measured infrared and Raman lines of 41 crystals, half of the frequencies were within 1.6% and nine in ten within 7%, soft ones worst, but no intensity was compared with a measurement."}, "notes": ["Only a few kinds of bond are examined in naming a mode's motion, so it may also stretch others.", "The lines are at their harmonic, transverse frequencies. Stability away from Γ wasn't calculated. Intensities are areas, averaged over directions and for a mole of the formula as it's written. A relative one has the largest as 100, and is null where symmetry forbids the line. Brackets give the direction of the field that is absorbed. Only the main shares of the kinetic energy are given.", "The remaining notes are on the crystal's structure and ground state.", "The gap in r²SCAN+rVV10 is typically 20 to 30% too narrow, by our tests."], "caution": "Some of these results are doubtful; see the notes after them.", "values": {"infrared_active_lines": 7, "strongest_line_cm-1": 368, "its_intensity_km_per_mol": 554, "total_intensity_km_per_mol": 1256, "highest_polar_longitudinal_frequency_cm-1": 697, "lines": [{"frequency_cm-1": 130, "symmetry": "A2", "relative_intensity": null, "raman_active": true, "kinetic_energy": "Ge 96%"}, {"frequency_cm-1": 191, "symmetry": "A1 (∥ c)", "relative_intensity": 7, "raman_active": true, "kinetic_energy": "O 69%, Ge 31%"}, {"frequency_cm-1": 211, "symmetry": "B2 (∥ b)", "relative_intensity": 0, "raman_active": true, "kinetic_energy": "Ge 96%"}, {"frequency_cm-1": 275, "symmetry": "A1 (∥ c)", "relative_intensity": 2, "raman_active": true, "kinetic_energy": "Ge 74%, O 26%"}, {"frequency_cm-1": 368, "symmetry": "B1 (∥ a)", "relative_intensity": 100, "raman_active": true, "kinetic_energy": "O 82%, Ge 18%", "motion": "stretches Ge–O"}, {"frequency_cm-1": 411, "symmetry": "B2 (∥ b)", "relative_intensity": 3, "raman_active": true, "kinetic_energy": "O 89%"}, {"frequency_cm-1": 436, "symmetry": "A2", "relative_intensity": null, "raman_active": true, "kinetic_energy": "O 96%", "motion": "stretches Ge–O"}, {"frequency_cm-1": 525, "symmetry": "A1 (∥ c)", "relative_intensity": 83, "raman_active": true, "kinetic_energy": "O 87%", "motion": "stretches Ge–O"}, {"frequency_cm-1": 643, "symmetry": "B2 (∥ b)", "relative_intensity": 31, "raman_active": true, "kinetic_energy": "O 89%", "motion": "stretches Ge–O"}]}, "structure": {"cell": {"a": 2.956, "b": 12.973, "c": 4.137}, "sites": [["Ge", "4d", 0, 0.1606, 0], ["O", "4d", 0, 0.2887, 0.244]], "relaxed_in": "r²SCAN+rVV10", "starting_structure": "a calculated one from the Alexandria database"}, "ground_state": {"method": "r²SCAN+rVV10", "program": "dft", "energy_above_hull_meV_per_atom": 265, "magnetic_order": "none"}, "notes_on_the_results": {"notes": ["By symmetry, the optical modes are 2A2, seen in Raman spectra alone; and 3A1 + B1 + 3B2, seen in both Raman and infrared spectra.", "The second strongest line, at 525 cm⁻¹, is 83% as strong as the strongest, so a small error could make them change places.", "The Born charges, as means over directions and each element's atoms, are 2.12 for Ge and −2.12 for O. A line's dipole needn't follow from the mean Born charges, since their principal values run from 1.44 to 2.73 for Ge and from −3.03 to −0.61 for O.", "In this method a strain lowers the structure's energy, so it is mechanically unstable, and these values are for it undistorted.", "The remaining notes are on the crystal's structure and ground state.", "Another structure of this formula, one built by analogy with a form of PbO, in space group Pca2_1, lies 95 meV per atom below the crystal."]}, "run_times": {"this_property": ["r²SCAN+rVV10 finite-difference Γ-point phonons with their ground state (4 atoms, 240 k-points): 1.8 min on 16 vCPUs (Intel Xeon).", "r²SCAN DFPT permittivity and Born charges with their ground state (4 atoms, 240 k-points, 480-point k-mesh for the field's response in a reduced basis, 672-point k-mesh for the sum of the electric susceptibility): 3.3 min on 4 vCPUs (Intel Xeon).", "Together these used 42 vCPU-minutes."]}}